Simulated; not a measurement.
{"formula": "Ti2Ir9Zn", "space_group": "P4/mmm", "property": "vacancy", "of": {"defect": "Ti vacancy", "charge": 0}, "method": {"name": "r²SCAN supercell, relaxed in a fixed cell", "program": "dft", "known_error": "In 25 pure metals the vacancy's energy was 0.3 eV from the measured one on average and up to 1.1 eV off; no alloy or metallic compound was checked, and of magnetic compounds only two oxides, whose O vacancies were 0.3 and 0.9 eV too high."}, "notes": ["It is in a supercell of 96 atoms that repeats every 10.9 Å.", "In the compound the chemical potential of Ti is at most its element's, and wherever it is lower, the vacancy costs less by as much.", "The values leave out spin–orbit coupling."], "structure": {"cell": {"a": 3.851, "c": 11.512}, "sites": [["Ti", "2g", 0, 0, 0.3297], ["Ir", "1c", 0.5, 0.5, 0], ["Ir", "2e", 0, 0.5, 0.5], ["Ir", "2h", 0.5, 0.5, 0.3344], ["Ir", "4i", 0, 0.5, 0.1676], ["Zn", "1a", 0, 0, 0]], "relaxed_in": "r²SCAN", "starting_structure": "a calculated one from the Alexandria database"}, "values": {"formation_energy_with_its_atom_put_in_its_element_eV": 5.65, "the_same_with_no_atom_moved_eV": 5.83, "element_as": "ω-Ti (space group P6/mmm, lower in r²SCAN than its usual form)", "change_of_net_moment_muB": 0.0}, "ground_state": {"method": "r²SCAN", "program": "dft", "energy_above_hull_meV_per_atom": 55, "magnetic_order": "none"}, "notes_on_the_results": {"notes": ["Relaxing moves the nearest atoms: 12 Ir by 0.05 Å inwards on average.", "A learned potential (PET-OMat) gave DFT its first guess, and found no other low minimum by pushing the atoms around this vacancy."]}, "run_times": {"this_property": ["The learned potential PET-OMat, relaxations of a supercell with a vacancy (95 atoms, 1 defect position): 39 s on 16 vCPUs (AMD EPYC).", "r²SCAN relaxation in a fixed cell, 2 runs (3×3×3 k-mesh, 4 steps): 1.8 min (96 atoms) and 1.9 min (95 atoms) on 16 vCPUs (Intel Xeon).", "r²SCAN single point, 4 runs (95 atoms): from 2.1 min to 3.7 min (both of those: 3×3×3 k-mesh, spin-polarised) on 16 vCPUs, summing to 12 min.", "r²SCAN single point, 2 runs (12 atoms): 18 s (216 k-points) and 46 s (864 k-points) on 4 vCPUs (Intel Xeon).", "Together these used 4.4 vCPU-hours.", "Its runs, timed or not, include those on the perfect crystal, but not any shared ones behind its element's energy."]}}